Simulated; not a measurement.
{"formula": "CaMoO4", "space_group": "I4_1/a", "property": "the elastic constants, and the bulk, shear and Young's moduli", "method": {"name": "small strains, starting from the crystal as relaxed in MS2", "program": "VASP 6.6.1", "run_in": "MS2", "as_run": ["VASP strained the relaxed crystal, in MS2."], "in_general": "The cell is strained slightly along each independent direction, its atoms are relaxed, and the elastic constants are read from the stresses, in the ground state's own method and magnetic order. The moduli are Hill's means for a dense polycrystal at 0 K. They say how a perfect crystal gives at first, and nothing of when it yields or breaks. Our DFT code, VASP or ABINIT gives the forces and stresses, and our own scripts fit the constants to them. Outside our DFT code they also relax the atoms, and they correct VASP's stress for its cutoff."}, "notes": ["VASP strained the relaxed crystal, in MS2."], "structure": {"origin_choice": 2, "cell": {"a": 5.227, "c": 11.385}, "sites": [["Ca", "4a", 0, 0.25, 0.125], ["Mo", "4b", 0, 0.25, 0.625], ["O", "16f", 0.1503, 0.0075, 0.7099]], "relaxed_in": "MS2", "starting_structure": "a measured one from the Crystallography Open Database"}, "values": {"bulk_modulus_in_GPa": 82, "shear_modulus_in_GPa": 39, "Young's_modulus_in_GPa": 100}, "notes_on_the_results": {"notes": ["Elastic constants in GPa (atoms relaxed under strains of about 1%, x along a and y in the plane of a and b): C₁₁ = 146, C₁₂ = 63.7, C₁₃ = 48.8, C₃₃ = 126, C₄₄ = 34.9, C₆₆ = 43.6, C₁₆ = −14.8.", "A polycrystal, by Hill's mean: bulk modulus 81.7 GPa, shear modulus 38.5 GPa, Young's modulus 99.9 GPa, Poisson's ratio 0.30."]}, "run_times": {"this_calculation": ["The learned potential PET-OMat, finite-difference Hessian to precondition DFT's relaxation, 5 runs (12 atoms): 11 to 14 s each on 4 vCPUs (AMD EPYC), summing to 63 s.", "VASP, MS2 relaxation in a fixed cell for the elastic constants, 5 runs (12 atoms, 128 k-points): from 63 s (1 step) to 6.3 min (4 steps) on 16 vCPUs, summing to 20 min.", "Together these used 5.4 vCPU-hours."]}}